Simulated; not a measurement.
{"formula": "Pr7Co6Al7", "space_group": "P4/mbm", "property": "electric field gradients and quadrupole couplings", "method": {"name": "r²SCAN", "program": "our DFT code", "known_error": "In our tests on 74 crystals, none a known magnet or with a U, 83 quadrupole couplings lay typically 10% from the measured ones, but small ones can be far off, and in four salts with nearly degenerate d orbitals Fe's Mössbauer splittings were mostly 1.6 to 3 times too large."}, "notes": ["The gradients are for atoms at rest. Vzz is the tensor's principal value of largest size. A coupling is the size of eQVzz/h, for the isotope's tabulated quadrupole moment Q (Stone, IAEA, INDC(NDS)-0833, 2021). A site's number counts its element's sites in the structure's order.", "In our tests on five metals of lanthanides with 4f in the core, each relaxed in both codes, our DFT code's and VASP's gradients at atoms other than the lanthanide and Pt differed by up to a quarter, and small ones and their asymmetries by more.", "Any hyperfine field from the 4f moments of Pr is left out.", "The remaining notes are on the crystal's structure and ground state.", "Pr is calculated as trivalent, with its 4f electrons held in the core, so their moment and levels are left out. Its PAW file is pslibrary's, regenerated with an added f projector that was set by agreement with VASP.", "r²SCAN puts the magnetic metals Cr, Fe and Co too low in energy beside many of their compounds, so one that has been made can seem unstable, most of all where that element is among its competing phases.", "r²SCAN can give a metal moments that are too large, or that the real one lacks, and can choose the wrong order."], "caution": "Some of these results are doubtful; see the notes after them.", "structure": {"cell": {"a": 13.943, "c": 4.213}, "sites": [["Pr", "2a", 0, 0, 0], ["Pr", "4h", 0.133, 0.633, 0.5], ["Pr", "8i", 0.0451, 0.2613, 0], ["Co", "4h", 0.4272, 0.9272, 0.5], ["Co", "8i", 0.169, 0.7879, 0], ["Al", "2d", 0, 0.5, 0], ["Al", "4h", 0.2876, 0.7876, 0.5], ["Al", "8j", 0.1017, 0.8602, 0.5]], "relaxed_in": "r²SCAN", "starting_structure": "a measured one from the Crystallography Open Database"}, "values": {"sites": {"Pr1": {"Vzz_1e21_V_per_m2": null}, "Pr2": {"Vzz_1e21_V_per_m2": null}, "Pr3": {"Vzz_1e21_V_per_m2": null}, "Co1": {"Vzz_1e21_V_per_m2": -5.72, "asymmetry": 0.39, "isotope": "59Co", "quadrupole_coupling_size_MHz": 58.1, "highest_NQR_line_MHz": 12.3}, "Co2": {"Vzz_1e21_V_per_m2": 4.02, "asymmetry": 0.13, "isotope": "59Co", "quadrupole_coupling_size_MHz": 40.8, "highest_NQR_line_MHz": 8.74}, "Al1": {"Vzz_1e21_V_per_m2": 2.83, "asymmetry": 0.36, "Vzz_axis": "at right angles to c", "isotope": "27Al", "quadrupole_coupling_size_MHz": 10.0, "highest_NQR_line_MHz": 2.94}, "Al2": {"Vzz_1e21_V_per_m2": 1.66, "asymmetry": 0.12, "Vzz_axis": "at right angles to c", "isotope": "27Al", "quadrupole_coupling_size_MHz": 5.87, "highest_NQR_line_MHz": 1.76}, "Al3": {"Vzz_1e21_V_per_m2": -2.98, "asymmetry": 0.56, "Vzz_axis": "along c", "isotope": "27Al", "quadrupole_coupling_size_MHz": 10.6, "highest_NQR_line_MHz": 3.0}}}, "ground_state": {"method": "r²SCAN", "program": "our DFT code", "energy_above_hull_meV_per_atom": 84, "magnetic_order_without_4f_moments": "antiferromagnetic"}, "notes_on_the_results": {"notes": ["In 10²¹ V/m², Vzz comes out as −9.11 (asymmetry 0.01) at Pr1, −15.9 (asymmetry 0.85) at Pr2 and +9.57 (asymmetry 0.99) at Pr3. That isn't given as a value, since the 4f electrons are frozen as a round shell, which leaves out their own gradient.", "By Löwdin's projections, Al1's p orbital along the axis of Vzz holds 0.75 electrons, and the two across it 0.89 each on average; Al2's p orbital along the axis of Vzz holds 0.70 electrons, and the two across it 0.86 each on average; Al3's p orbital along the axis of Vzz holds 0.90 electrons, and the two across it 0.72 each on average. These counts move charge from anions to cations, so they compare only between sites with like neighbours, and to about 0.03 electron. In our tests an imbalance of under 0.2 electron followed the gradient poorly.", "At Co1 and Co2, a coarser mesh of k-points may change the gradient by up to a quarter, or by 0.04 × 10²¹ V/m² where it is small.", "The gradients are those of the magnetic state, whose order, uneven filling of the orbitals or slight distortion can give a site a gradient or an asymmetry that the structure's symmetry forbids. Where it makes a site's atoms differ, the largest is given. Vzz runs from −9.50 to +9.57 at Pr3. An NQR line leaves out the hyperfine field of that order, which would split it.", "Where the asymmetry is near 1, Vzz's sign and axis say little.", "The remaining notes are on the crystal's structure and ground state.", "In its magnetic order, a distortion shifts atoms by up to 0.02 Å, which is averaged out in the structure that is given."]}, "run_times": {"this_property": ["Our DFT code, r²SCAN single point with electric field gradients, 2 runs (80 atoms, spin-polarised): 11 min (45 k-points) and 34 min (60 k-points) on 16 vCPUs (AMD EPYC).", "Our DFT code, r²SCAN single point (80 atoms, 96 k-points, spin-polarised): 23 min on 32 vCPUs (AMD EPYC).", "Together these used 24 vCPU-hours."]}}